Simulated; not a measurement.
{"formula": "Y6Co2Ge", "space_group": "Immm", "property": "magnetic moments under pressure", "method": {"name": "r²SCAN, from cells of slightly less and more volume with the shape and atoms relaxed, at 0 K", "program": "dft", "known_error": "In our tests of r²SCAN on three strongly magnetic metals, the net moment's fall with pressure was within 12% of the measured one in two of them, but three times too small in YFe₂, and in 29 crystals whose d ln m/d ln V was 1 or more, another meta-GGA found no magnetic order in half, and typically differed by a factor of two in the rest."}, "notes": ["The remaining notes are on the crystal's structure and ground state.", "r²SCAN puts the magnetic metals Cr, Fe and Co too low in energy beside many of their compounds, so one that has been made can seem unstable, most of all where that element is among its competing phases.", "r²SCAN can give a metal moments that are too large, or that the real one lacks, and can choose the wrong order."], "values": {"log_moment_slope_with_log_volume": 3.81, "hydrostatic_bulk_modulus_GPa": 57.0}, "structure": {"cell": {"a": 9.344, "b": 9.636, "c": 9.848}, "sites": [["Y", "8l", 0, 0.3068, 0.2422], ["Y", "8m", 0.1823, 0, 0.1725], ["Y", "8n", 0.2771, 0.3227, 0], ["Co", "4g", 0, 0.1691, 0], ["Co", "4i", 0, 0, 0.3885], ["Ge", "2b", 0, 0.5, 0.5], ["Ge", "2d", 0.5, 0, 0.5]], "relaxed_in": "r²SCAN", "starting_structure": "a calculated one from the Alexandria database"}, "ground_state": {"method": "r²SCAN", "program": "dft", "energy_above_hull_meV_per_atom": 61, "magnetic_order": "antiferromagnetic"}, "notes_on_the_results": {"notes": ["With 2% less and more volume (steps of 0.02 in ln V), and the shape and atoms relaxed, in the same magnetic order, the pressure changes by +1.18 and −1.10 GPa, which is a bulk modulus of 57.0 GPa. Each 1% of volume changes a by 0.34%, b by 0.32% and c by 0.34%.", "The integral of the spin density's size, which is 0.45 μB per atom, changes by −7.87% when squeezed and by +7.36% when stretched, so d ln m/d ln V is 3.81."]}, "run_times": {"this_property": ["r²SCAN relaxation in a fixed cell, 7 runs (36 atoms, 100 k-points, spin-polarised): from 3.5 min (2 steps) to 6.4 min (4 steps) on 16 vCPUs (Intel Xeon), summing to 32 min."]}}